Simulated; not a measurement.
{"formula": "Ba2MnTe3", "space_group": "Pnma", "property": "phonon spectrum", "method": {"name": "harmonic phonons by finite displacements in r²SCAN+rVV10", "program": "The DFT code for the forces and phonopy 4.13 for the interpolation, with our own scripts for the force constants and sums", "known_error": "In our tests of r²SCAN on magnetic insulators, mostly with a U, the highest optical frequency at Γ, without any longitudinal shift, was typically 1% from the measured one and at worst 35% (17 crystals), and the entropy, which lacks the spins' part, up to 22% too low (4)."}, "notes": ["The force constants are from frozen waves at 8 distinct wavevectors, on a superlattice that is at least 9 Å across. One 10.5 Å across wasn't run, since it might have passed our limits on one calculation's memory, time or number of runs.", "Its magnetic state has less symmetry than its space group, as has any distortion that comes with it, which can split modes, and where it makes two kinds of one named point, the softer is listed.", "The LO–TO splitting is from Born charges and ε∞ found by perturbation theory with PBEsol+U, on the crystal as relaxed in PBEsol+U, with a U of 3.9 eV on Mn, so the longitudinal modes and the highest frequency are less sure than the rest.", "On a superlattice under 10 Å across the displacements may be off by 5% or more, since it has few of the long waves on which they rest.", "The sums over the modes are given whether or not the crystal survives to each temperature, and leave out anharmonicity, thermal expansion and the spins' part.", "An instability between the calculated wavevectors could be missed, as could a weak one to a uniform strain.", "The Debye temperature is that of a Debye spectrum with the same mean frequency, and can lie far from the usual one, which rests on the sound waves.", "The dispersion's lines are in the reciprocal axes of the conventional cell, and run from Γ up to the wave that doubles the primitive cell. A point with * is interpolated, which is least sure for the lowest branches, and can make a real mode imaginary. At ζ = 0 the longitudinal modes have their shift for that direction. On a superlattice under 10 Å across, a low mode with * can be off by half or more, as one was in our test of HfVGe. The moments make some equivalent directions unlike. Each line is only one of those, and its indices don't say which.", "Wavevectors q are in the reciprocal axes of the conventional cell.", "The values leave out spin–orbit coupling.", "The remaining notes are on the crystal's structure and ground state.", "Without a U, the gap in r²SCAN+rVV10 of a compound with moments on an open d shell can be several times too narrow.", "With spin–orbit coupling a gap in r²SCAN+rVV10 is usually too narrow, so it needn't be nearer the real one than the gap without.", "r²SCAN+rVV10 can choose the wrong magnetic order, or give one to a crystal that really has none."], "caution": "The crystal's structure or ground state is in some doubt; see the notes after the results.", "structure": {"cell": {"a": 9.706, "b": 4.737, "c": 18.956}, "sites": [["Ba", "4c", 0.0805, 0.25, 0.2121], ["Ba", "4c", 0.2481, 0.25, 0.9583], ["Mn", "4c", 0.1309, 0.25, 0.6354], ["Te", "4c", -0.0001, 0.25, 0.3993], ["Te", "4c", 0.186, 0.25, 0.7757], ["Te", "4c", 0.3802, 0.25, 0.5714]], "relaxed_in": "r²SCAN+rVV10", "starting_structure": "a measured one from the Crystallography Open Database"}, "values": {"has_imaginary_modes": false, "highest_frequency_cm-1": 200, "optical_frequencies_at_gamma_cm-1": [28, 30, 31, 32, 44, 44, 48, 48, 48, 50, 53, 54, 58, 58, 60, 61, 62, 66, 68, 68, 69, 69, 69, 76, 78, 78, 80, 81, 81, 81, 82, 86, 87, 88, 89, 90, 92, 94, 95, 95, 97, 98, 100, 100, 105, 106, 106, 108, 108, 109, 110, 112, 115, 117, 118, 121, 131, 170, 170, 171, 171, 184, 184, 184, 188, 191, 192, 194, 200], "frequencies_at_zone_boundary_cm-1": {"q = (0, 0, 1/2)": [16, 16, 16, 16, 28, 28, 40, 40, 42, 42, 49, 49, 50, 50, 53, 53, 61, 61, 65, 65, 68, 68, 68, 68, 71, 71, 79, 79, 79, 79, 81, 81, 82, 82, 85, 85, 89, 89, 91, 91, 94, 94, 96, 96, 99, 99, 104, 104, 106, 106, 108, 108, 110, 110, 116, 116, 120, 120, 130, 130, 170, 170, 171, 171, 184, 184, 187, 187, 193, 193, 200, 200], "q = (1/2, 0, 1/2)": [30, 30, 31, 31, 32, 32, 41, 41, 49, 49, 52, 52, 52, 52, 54, 54, 57, 57, 60, 60, 65, 65, 68, 68, 69, 69, 70, 70, 74, 74, 76, 76, 85, 85, 85, 85, 92, 92, 92, 92, 93, 93, 94, 94, 102, 102, 102, 102, 105, 105, 107, 107, 112, 112, 115, 115, 125, 125, 130, 130, 170, 170, 171, 171, 184, 184, 185, 185, 196, 196, 198, 198], "q = (1/2, 0, 0)": [31, 31, 31, 31, 35, 35, 42, 42, 44, 44, 47, 47, 51, 51, 58, 58, 59, 59, 61, 61, 67, 67, 67, 67, 70, 70, 71, 71, 73, 73, 79, 79, 81, 81, 83, 83, 90, 90, 92, 92, 93, 93, 98, 98, 102, 102, 102, 102, 105, 105, 106, 106, 112, 112, 116, 116, 123, 123, 131, 131, 170, 170, 171, 171, 183, 183, 186, 186, 195, 195, 198, 198], "q = (0, 1/2, 1/2)": [41, 41, 48, 48, 51, 51, 54, 54, 55, 55, 57, 57, 61, 61, 63, 63, 67, 67, 67, 67, 72, 72, 73, 73, 75, 75, 76, 76, 77, 77, 81, 81, 83, 83, 85, 85, 86, 86, 92, 92, 99, 99, 103, 103, 105, 105, 106, 106, 107, 107, 109, 109, 110, 110, 117, 117, 129, 129, 130, 130, 171, 171, 173, 173, 177, 177, 182, 182, 185, 185, 187, 187], "q = (0, 1/2, 0)": [41, 41, 48, 48, 50, 50, 52, 52, 56, 56, 58, 58, 62, 62, 64, 64, 67, 67, 67, 68, 69, 69, 72, 72, 76, 76, 77, 77, 78, 78, 79, 79, 82, 82, 84, 84, 87, 87, 92, 92, 100, 100, 104, 104, 104, 104, 106, 106, 107, 107, 109, 109, 111, 111, 117, 117, 129, 129, 130, 130, 171, 171, 173, 173, 177, 177, 182, 183, 185, 185, 187, 187], "q = (1/2, 1/2, 1/2)": [46, 46, 46, 46, 52, 52, 52, 52, 56, 56, 56, 56, 61, 61, 61, 61, 66, 66, 66, 66, 72, 72, 72, 72, 77, 77, 77, 77, 81, 81, 82, 82, 83, 83, 83, 83, 87, 87, 87, 87, 104, 104, 104, 104, 106, 106, 106, 106, 108, 108, 108, 108, 113, 113, 113, 113, 129, 129, 129, 129, 172, 172, 172, 172, 179, 179, 179, 179, 187, 187, 187, 187], "q = (1/2, 1/2, 0)": [47, 47, 47, 47, 51, 51, 51, 51, 56, 56, 56, 56, 62, 62, 62, 62, 67, 67, 68, 68, 70, 70, 70, 70, 78, 78, 78, 78, 80, 80, 80, 80, 84, 84, 84, 84, 88, 88, 88, 88, 104, 104, 104, 104, 106, 106, 106, 106, 108, 108, 108, 108, 113, 113, 113, 113, 129, 129, 129, 129, 172, 172, 172, 172, 179, 179, 179, 179, 187, 187, 187, 187]}, "dispersion_cm-1": {"(ζ, 0, 0)": {"ζ = 0": [0, 0, 0, 28, 30, 31, 32, 44, 44, 48, 48, 49, 50, 53, 54, 58, 58, 60, 61, 62, 66, 68, 68, 69, 69, 69, 76, 78, 78, 80, 81, 81, 82, 83, 86, 87, 88, 90, 92, 94, 95, 95, 97, 97, 98, 100, 100, 105, 106, 106, 108, 109, 110, 112, 115, 117, 118, 120, 121, 135, 170, 170, 171, 171, 184, 184, 184, 191, 192, 194, 197, 200], "ζ = 1/4*": [16, 18, 25, 31, 32, 33, 36, 42, 45, 46, 48, 48, 52, 52, 56, 57, 58, 59, 64, 66, 67, 67, 67, 67, 69, 70, 71, 74, 75, 77, 77, 82, 82, 84, 84, 88, 88, 89, 90, 93, 93, 94, 97, 98, 99, 100, 104, 104, 105, 106, 106, 108, 110, 113, 114, 116, 120, 123, 126, 134, 170, 170, 171, 171, 183, 184, 185, 188, 194, 195, 197, 199], "ζ = 1/2": [31, 31, 31, 31, 35, 35, 42, 42, 44, 44, 47, 47, 51, 51, 58, 58, 59, 59, 61, 61, 67, 67, 67, 67, 70, 70, 71, 71, 73, 73, 79, 79, 81, 81, 83, 83, 90, 90, 92, 92, 93, 93, 98, 98, 102, 102, 102, 102, 105, 105, 106, 106, 112, 112, 116, 116, 123, 123, 131, 131, 170, 170, 171, 171, 183, 183, 186, 186, 195, 195, 198, 198]}, "(0, ζ, 0)": {"ζ = 0": [0, 0, 0, 28, 30, 31, 32, 44, 44, 48, 48, 49, 50, 53, 54, 58, 58, 60, 61, 62, 66, 68, 68, 69, 69, 70, 76, 78, 78, 80, 81, 81, 81, 82, 86, 87, 88, 89, 90, 92, 94, 95, 95, 97, 98, 100, 100, 106, 106, 108, 108, 109, 110, 112, 115, 117, 118, 121, 123, 131, 170, 171, 171, 184, 184, 184, 187, 188, 191, 192, 194, 200], "ζ = 1/4*": [31, 36, 36, 40, 45, 45, 50, 51, 53, 54, 56, 56, 56, 57, 59, 61, 61, 63, 65, 66, 67, 67, 68, 70, 72, 75, 75, 76, 77, 78, 79, 80, 83, 84, 85, 87, 88, 90, 91, 92, 100, 100, 101, 102, 102, 102, 103, 104, 105, 107, 107, 108, 111, 113, 114, 116, 118, 122, 122, 125, 172, 172, 176, 179, 183, 185, 185, 185, 186, 186, 190, 192], "ζ = 1/2": [41, 41, 48, 48, 50, 50, 52, 52, 56, 56, 58, 58, 62, 62, 64, 64, 67, 67, 67, 68, 69, 69, 72, 72, 76, 76, 77, 77, 78, 78, 79, 79, 82, 82, 84, 84, 87, 87, 92, 92, 100, 100, 104, 104, 104, 104, 106, 106, 107, 107, 109, 109, 111, 111, 117, 117, 129, 129, 130, 130, 171, 171, 173, 173, 177, 177, 182, 183, 185, 185, 187, 187]}, "(0, 0, ζ)": {"ζ = 0": [0, 0, 0, 28, 30, 31, 32, 44, 44, 48, 48, 49, 50, 53, 54, 58, 58, 60, 61, 62, 68, 68, 68, 69, 69, 69, 76, 78, 78, 80, 81, 81, 82, 83, 86, 87, 88, 89, 90, 93, 94, 95, 96, 97, 98, 100, 103, 105, 106, 106, 108, 108, 109, 110, 115, 117, 118, 121, 129, 131, 170, 170, 171, 171, 184, 184, 186, 188, 192, 194, 199, 200], "ζ = 1/4*": [8, 8, 14, 23, 23, 36, 37, 40, 43, 47, 49, 49, 49, 50, 53, 55, 60, 61, 63, 66, 67, 68, 68, 69, 70, 72, 74, 79, 80, 80, 81, 81, 82, 83, 85, 86, 88, 89, 90, 93, 94, 94, 95, 97, 98, 100, 104, 105, 106, 106, 108, 108, 110, 110, 116, 116, 119, 121, 129, 131, 170, 170, 171, 171, 184, 184, 186, 188, 192, 194, 200, 200], "ζ = 1/2": [16, 16, 16, 16, 28, 28, 40, 40, 42, 42, 49, 49, 50, 50, 53, 53, 61, 61, 65, 65, 68, 68, 68, 68, 71, 71, 79, 79, 79, 79, 81, 81, 82, 82, 85, 85, 89, 89, 91, 91, 94, 94, 96, 96, 99, 99, 104, 104, 106, 106, 108, 108, 110, 110, 116, 116, 120, 120, 130, 130, 170, 170, 171, 171, 184, 184, 187, 187, 193, 193, 200, 200]}}, "density_of_states": {"bin_width_cm-1": 10, "percent_of_modes": [0, 0, 1, 3, 7, 9, 11, 11, 10, 7, 12, 6, 5, 0, 0, 0, 0, 6, 8, 3]}, "mean_frequency_cm-1": 97, "mean_frequency_by_element_cm-1": {"Ba": 79, "Mn": 153, "Te": 90}, "debye_temperature_of_the_mean_frequency_K": 186, "widest_gap_cm-1": 35, "branch_groups": [{"branches": 60, "range_cm-1": [0, 135], "kinetic_energy_percent": {"Te": 55, "Ba": 40}}, {"branches": 12, "range_cm-1": [170, 200], "kinetic_energy_percent": {"Mn": 74, "Te": 25}}], "zero_point_energy_meV_per_atom": 18.0, "vibrational_free_energy_meV_per_atom": {"50 K": 16, "100 K": 8, "200 K": -23, "298 K": -66, "600 K": -242, "1000 K": -537}, "vibrational_entropy_J_per_K_mol_atoms": {"50 K": 9.1, "100 K": 21.5, "200 K": 37.2, "298 K": 46.8, "600 K": 64.1, "1000 K": 76.8}, "isochoric_heat_capacity_J_per_K_mol_atoms": {"50 K": 14.2, "100 K": 20.9, "200 K": 23.8, "298 K": 24.4, "600 K": 24.8, "1000 K": 24.9}, "isochoric_specific_heat_at_298_K_J_per_g_K": 0.206, "mean_on_site_force_constant_N_per_m": {"Ba": 57, "Mn": 84, "Te": 72}, "rms_displacement_along_one_axis_at_298_K_Å": {"Ba": 0.117, "Mn": 0.118, "Te": 0.114}, "rms_displacement_along_one_axis_at_0_K_Å": {"Ba": 0.042, "Mn": 0.05, "Te": 0.042}, "rms_displacement_by_axis_at_298_K_Å": {"Ba": {"a": 0.122, "b": 0.11, "c": 0.119}, "Mn": {"a": 0.119, "b": 0.114, "c": 0.12}, "Te": {"a": 0.116, "b": 0.112, "c": 0.114}}}, "ground_state": {"method": "r²SCAN+rVV10", "program": "dft", "energy_above_hull_meV_per_atom": 0, "magnetic_order": "antiferromagnetic"}, "notes_on_the_results": {"notes": ["The optical frequencies at Γ are without the shift of the longitudinal modes, which takes none above the highest.", "The zone's boundary is listed only where a wave doubles the cell. The softest mode there has 54% of its kinetic energy on Te and 39% on Ba, and moves the atoms mostly along b.", "The forces are those of its calculated antiferromagnetic order at 0 K.", "The remaining notes are on the crystal's structure and ground state.", "The ground state's band edges weren't searched for again with spin–orbit coupling, so its gap with that may be too wide."]}, "run_times": {"this_property": ["r²SCAN+rVV10 single point, 163 runs (spin-polarised): from 76 s (48 atoms, 24 k-points) to 7.4 min (96 atoms, 12 k-points) on 16 vCPUs (AMD EPYC), summing to 9.6 h.", "PBEsol+U single point (48 atoms, 8 k-points, spin-polarised): 22 s on 16 vCPUs (AMD EPYC).", "PBEsol+U relaxation, 2 runs (48 atoms, spin-polarised): 59 s (8 k-points, 6 steps) and 77 s (24 k-points, 2 steps) on 16 vCPUs (AMD EPYC).", "PBEsol+U single point with band energies, 2 runs (48 atoms, 24 k-points, spin-polarised): 71 s (bands at 5 k-points) and 3.5 min (bands at 39 k-points) on 16 vCPUs (AMD EPYC).", "PBEsol+U DFPT permittivity and Born charges with their ground state (48 atoms, 18 k-points, 4×4×4 k-mesh for the field's response in a reduced basis, spin-polarised): 32 min on 32 vCPUs (AMD EPYC).", "phonopy, phonon spectrum and thermal properties from given force constants (24 atoms): 9 s on 4 vCPUs (Intel Xeon).", "phonopy, phonon density of states from given force constants (24 atoms): 2 s on 4 vCPUs (Intel Xeon).", "phonopy, phonon dispersion from given force constants (24 atoms): 2 s on 4 vCPUs (Intel Xeon).", "Together these used 173 vCPU-hours."]}}